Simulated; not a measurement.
{"formula": "AgIn2Ga", "space_group": "Amm2", "property": "Bader charges", "method": {"name": "r²SCAN, with Bader's analysis of the density", "program": "our DFT code", "known_error": "In our tests on over 100 crystals, our DFT code's and VASP's mean charges of an element differed by 0.01 e in the median, and by about 0.3 e at most, in perchlorates, where our DFT code's match a calculation with all the electrons."}, "notes": ["A Bader charge is not an oxidation state: in a salt it's usually smaller, and in an alloy it also counts how the atoms share the space.", "Our own script averages the atoms' charges, and gives any maximum of the density on a bond between two like atoms of a non-metal or metalloid to those atoms.", "Electrons between the atoms, as in an electride, count as an atom's unless the density has a maximum there."], "caution": "The crystal's structure or ground state is in some doubt; see the notes after the results.", "values": {"mean_charges_e": {"Ag": -0.46, "In": 0.31, "Ga": -0.16}, "mean_basin_volumes_Å3": {"Ag": 21.6, "In": 23.3, "Ga": 19.8}}, "structure": {"cell": {"a": 4.3, "b": 4.091, "c": 9.995}, "sites": [["Ag", "2a", 0, 0, 0], ["In", "2a", 0, 0, 0.2797], ["In", "2b", 0.5, 0, 0.5603], ["Ga", "2b", 0.5, 0, 0.8382]], "relaxed_in": "r²SCAN", "starting_structure": "a calculated one from the Alexandria database"}, "ground_state": {"method": "r²SCAN", "program": "our DFT code", "energy_above_hull_meV_per_atom": 75, "magnetic_order": "none"}, "notes_on_the_results": {"notes": ["The remaining notes are on the crystal's structure and ground state.", "The crystal's relaxation moved far from the starting structure."]}, "run_times": {"this_property": ["Our DFT code, r²SCAN single point with Bader charges (4 atoms, 2,352 k-points): 48 s on 4 vCPUs (AMD EPYC)."]}}